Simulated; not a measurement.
{"step": "CoH(PF3)4* → CoH(PF3)3* + PF3*", "covered_by": "H*, 16 in the cell, or 10.2 a nm²", "face": "CoSi(100)", "about": "Part of a network of reactions for the thermal atomic layer deposition of CoSi on itself. The slab was cut from the crystal at rev-vdW-DF2's lattice (a = 4.419 Å), and is 7.5 Å thick, with its lowest 50% of atoms held and Co and Si outermost. In rev-vdW-DF2 it had the lowest surface energy, by only 1 to 3%, of 29 endings of 6 low-index faces that aren't polar, each in its smallest cell, at chemical potentials midway between those of the film's equilibria with its two neighbouring solids. In rev-vdW-DF2's tests of this slab with Cl, CO and an adatom, a finer k-mesh than the energies' moved an energy of adsorption by up to 0.008 eV (0.5%), a wider cell (where the site was the same) by 0.005 eV (0.3%), and more held layers by 0.01 eV (0.7%), where the percentages are of those energies' mean size. The clean slab has no moment in rev-vdW-DF2, but r²SCAN+rVV10 has a magnetic state that is 20 meV an atom lower, which isn't used.", "method": "Plane-wave PAW DFT in our DFT code. rev-vdW-DF2 made the structures and vibrations, from starts that learned potentials proposed, and r²SCAN+rVV10, optB88-vdW and RPBE are single points on those structures. optB88-vdW is close kin to rev-vdW-DF2, so their agreement shows little. RPBE has no dispersion, so it binds large fragments too weakly, to the slab and to each other. A star marks what is adsorbed. Energies are electronic, with no zero-point energy unless they say so. PET-MAD ran with D3 dispersion. The slab is Co64Si64, with its lowest 64 atoms held, in a cell of 1.56 nm² by 25 Å, with a dipole correction. Its k-mesh is 2×2 shifted for structures and 2×2 shifted for energies, which are extrapolated from a Gaussian smearing of 0.2 eV. Each energy had a search for lower electronic states. rev-vdW-DF2's also tested for a magnet, and the other methods have spin only where it found one. In a bond or a structure the slab's atoms are marked (s) and the layer's (l), and z is from the slab's highest atom under the layer alone. Atoms count as bonded within 1.22 times the sum of their covalent radii plus 0.1 Å, and hollows of different stacking aren't told apart. Wavenumbers are with the slab held still, so by the reduced mass the stretch of a bond to one of its atoms is too low, by up to about half where that atom is much the lighter. The layer is held still too, so the stretch of a heavy atom's bond to one of its light atoms can be several times too low. The layer's copies are spectators, and whatever the equation names is added to them. Every structure has that same count, which stay whole on the slab but are arranged anew, and its energy is taken against the layer alone, as its own search arranged it, which needn't be the lowest way. What is added can squeeze the spectators into the rest of a small cell, which can cost more than on a wide face at this coverage. Only a metal atom that is added, bare or in a complex, may bond to spectators, and not if one of its ligands is their like. Any other bond to one counts as another species, and so as another step. Whether such a layer would form, or last at a process's temperature, isn't tested here. Each reactant and product is at its lowest found, in a cell of its own with the whole layer. But CoH(PF3)4* was sought by landing the free molecule, so a lower form may lie behind a barrier. A path may pass through such a form, and the values still count from the given one.", "the_layer_alone_in_rev-vdW-DF2": {"copies_by_their_bonds": {"H to 1 Co": 8, "H to 1 Co and 1 Si": 8}}, "search": "The learned potential PET-MAD began 18 scans and 40 guesses with the bonds half made, tried tops in 112 further arrangements of the spectators, and refined the lowest. DFT tried 2 of its lowest paths, and a lower one may exist. Moves between sites, of the spectators too, are taken to be faster than the step.", "known_errors": ["Against 15 barriers of small molecules on Ru, Rh, Ir and NiAl, derived from measurements (three are those of functionals that match molecular beams, one of them RPBE), the mean absolute error was 0.41 eV (46% of the mean size) in rev-vdW-DF2, 0.50 (55%) in r²SCAN+rVV10, 0.35 (39%) in optB88-vdW and 0.16 (18%) in RPBE. On average rev-vdW-DF2 put the 7 from the gas 0.56 eV (77%) too low, the 5 splittings on the surface 0.29 eV (31%) too low and the 3 recombinations 0.28 eV (22%) too high. In rev-vdW-DF2, 29 differences between them of over 0.2 eV (0.87 on average) were 58% off, and 86% had the right sign. So rev-vdW-DF2 missed our pass mark (0.2 eV and 25%, with differences under 50% off and 85% right in sign). RPBE met it. Trends between faces are barely tested. No measured case had a halogen, a precursor or a large ligand, or was on Mo or a silicide.", "In all 26 whole reactions that were checked against tabulated enthalpies (of metal halides, carbonyls and RuO₄), all four methods put the way from the gaseous precursor to the film too far uphill, by a mean 1.6 to 1.9 eV a molecule (47% to 57% of the mean size). Their spread doesn't show this error, and how it's shared among the steps is unknown.", "That check is of clean faces. Among spectators only two values were checked, water's binding among O on Ru and CO's barrier to burning among O on Rh (with 0.44 of a layer, against the measured 0.5), and the mean absolute error was 0.18 eV (20% of the mean size) in rev-vdW-DF2, 0.33 (37%) in r²SCAN+rVV10, 0.18 (21%) in optB88-vdW and 0.27 (30%) in RPBE. These are too few for a pass.", "A lower arrangement may exist. A fragment that is no step's reactant has seldom had such a start.", "Of 161 random states and tops on covered faces, a search twice as long from another seed found one lower by over 0.1 eV for 29 (18%), by 1.12 eV at most, and only a higher one for 25. It found one for 1 of the 2 that had none.", "In 14 random cases with no spin in the narrower cells, VASP's r²SCAN+rVV10 gave the saddles' heights over their two ends within 0.008 eV of this program's on average (1.0% of their mean size), and 0.04 eV at worst."], "outcome": "On the lowest proposed path DFT couldn't converge this step's saddle, so the barrier is only an estimate, which may be too high or too low. The top is no stationary point: DFT relaxed it with its reacting coordinates held where PET-MAD's path was highest, and with springs on any other bond within the adsorbate that was about to part. Its distances from the slab were held too, as a first relaxation slid away from that point or was otherwise unsound. ", "in_rev-vdW-DF2": {"apart": {"CoH(PF3)4*": "it lies clear of the slab"}, "at_the_top": {"bonds_to_the_slab_Å": {"Co1–Co(s)": [2.75], "P3–Si(s)": [2.42], "F5–Co(s)": [2.09], "H18–Co(s)": [1.59]}, "own_bonds_Å": {"Co1–P3": 2.8, "F2–P3": 1.59, "P3–F4": 1.59, "P3–F5": 1.74, "Co1–P7": 2.08, "F6–P7": 1.59, "P7–F8": 1.58, "P7–F9": 1.58, "Co1–P11": 2.07, "F10–P11": 1.6, "P11–F12": 1.58, "P11–F13": 1.59, "Co1–P15": 2.06, "F14–P15": 1.64, "P15–F16": 1.6, "P15–F17": 1.58, "Co1–H18": 1.64}, "bader_charge_e": -0.93, "bader_charges_e": {"Co1": 0.07, "F2": -0.78, "P3": 1.97, "F4": -0.81, "F5": -0.76, "F6": -0.8, "P7": 2.33, "F8": -0.79, "F9": -0.79, "F10": -0.81, "P11": 2.28, "F12": -0.79, "F13": -0.8, "F14": -0.81, "P15": 2.19, "F16": -0.81, "F17": -0.79}, "work_function_eV": {"the_layer_alone": 4.95, "with_it": 5.47}, "to_the_nearest_spectators_Å": ["F10–H(l) 2.48", "P11–H(l) 2.69", "F16–H(l) 2.82"]}}, "notes": ["The clean face's top is no saddle.", "In RPBE the reactant lies above the free molecule at this structure, so barriers and rates from that state mean little there."], "run_times": ["a search for a fragment's layers with the learned potential PET-MAD (165 atoms): 6,448 s on 16 vCPUs (Intel Xeon).", "anneals by molecular dynamics, and relaxations with a learned potential, and not DFT (144 atoms): 47 s on one shared H100.", "relaxations with a learned potential, and not DFT (144 atoms): 1 s on one shared H100.", "rev-vdW-DF2 relaxation of a slab in our DFT code, 4 runs (144 atoms): 123 to 362 s each on 16 vCPUs (AMD EPYC, Intel Xeon).", "rev-vdW-DF2 single point on a slab in our DFT code, with a search for lower electronic states, 4 runs (144 to 162 atoms): 69 to 3,950 s each on 16 vCPUs (AMD EPYC, Intel Xeon).", "a search for a fragment's poses with the learned potential PET-MAD (146 atoms): 1,573 s on 16 vCPUs (AMD EPYC).", "a search for a step's saddles with the learned potential PET-MAD, 2 runs (146 to 162 atoms): 3,030 to 5,803 s each on 16 vCPUs (AMD EPYC, Intel Xeon).", "a search for a fragment's poses among spectators with the learned potential PET-MAD (162 atoms): 911 s on 16 vCPUs (Intel Xeon).", "rev-vdW-DF2 search for a saddle and its ends in our DFT code, with the learned potential PET-MAD choosing the steps, 2 runs (162 atoms): 8,320 to 10,471 s each on 16 vCPUs (Intel Xeon).", "r²SCAN+rVV10 single point on a slab in our DFT code, with a search for lower electronic states, 2 runs (144 to 162 atoms): 319 to 339 s each on 16 vCPUs (Intel Xeon).", "optB88-vdW single point on a slab in our DFT code, with a search for lower electronic states, 2 runs (144 to 162 atoms): 48 to 98 s each on 16 vCPUs (AMD EPYC, Intel Xeon).", "RPBE single point on a slab in our DFT code, with a search for lower electronic states, 2 runs (144 to 162 atoms): 45 to 80 s each on 16 vCPUs (AMD EPYC, Intel Xeon).", "rev-vdW-DF2 relaxation of a held top in our DFT code, with the learned potential PET-MAD choosing the steps (162 atoms): 250 s on 16 vCPUs (Intel Xeon).", "rev-vdW-DF2 force constants of an adsorbate by finite differences in our DFT code, 3 runs (162 atoms): 1,244 to 1,503 s each on 16 vCPUs (Intel Xeon)."]}